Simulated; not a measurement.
{"formula": "Pb2PoS", "space_group": "R-3m", "property": "electric field gradients and quadrupole couplings", "method": {"name": "r²SCAN+rVV10", "program": "dft", "known_error": "In our tests on 74 crystals, 83 quadrupole couplings of various elements lay typically 10% from the measured ones, and within 25% four times in five, though small ones can be far off."}, "notes": ["The gradients are for atoms at rest. Vzz is the tensor's principal value of largest size. A coupling is the size of eQVzz/h, for the isotope's tabulated quadrupole moment Q (Stone, IAEA, INDC(NDS)-0833, 2021).", "Spin–orbit coupling is left out, which can move the gradients at and beside Pb and Po. In our tests it moved some heavy elements' by next to nothing, and Bi's in Bi₂Se₃ by over half.", "We haven't compared a gradient at Pb and Po with measurement, so the known error doesn't cover it.", "The remaining notes are on the crystal's structure and ground state.", "Nearly all the compounds of Po from which the hull is built are copies of like elements' compounds, so a missing competing phase is likelier than usual.", "Without spin–orbit coupling, the gap in r²SCAN+rVV10 of a compound of Pb, Bi or Po can be far wider than the real one, as it is in PbTe and Bi₂Te₃.", "With spin–orbit coupling a gap in r²SCAN+rVV10 is usually too narrow, so it needn't be nearer the real one than the gap without."], "values": {"sites": {"Pb": {"Vzz_1e21_V_per_m2": -1.28, "asymmetry": 0.0}, "Po": {"Vzz_1e21_V_per_m2": 19.5, "asymmetry": 0.0}, "S": {"Vzz_1e21_V_per_m2": -2.7, "asymmetry": 0.0, "Vzz_axis": "along c", "isotope": "33S", "quadrupole_coupling_size_MHz": 4.52, "highest_NQR_line_MHz": 2.26}}}, "structure": {"cell": {"a": 4.443, "c": 21.683}, "sites": [["Pb", "6c", 0, 0, 0.2392], ["Po", "3a", 0, 0, 0], ["S", "3b", 0, 0, 0.5]], "relaxed_in": "r²SCAN+rVV10", "starting_structure": "a guess, made by putting other elements into another crystal's structure, with its cell estimated from like compounds, by learned potentials and a fit to DFT's volumes"}, "ground_state": {"method": "r²SCAN+rVV10", "program": "dft", "energy_above_hull_meV_per_atom": 39, "magnetic_order": "none"}, "notes_on_the_results": {"notes": ["By Löwdin's projections, S's p orbital along the axis of Vzz holds 1.60 electrons, and the two across it 1.53 each on average. These counts move charge from anions to cations, so they compare only between sites with like neighbours, and to about 0.03 electron. In our tests an imbalance of under 0.2 electron followed the gradient poorly."]}, "run_times": {"this_property": ["r²SCAN+rVV10 single point with electric field gradients (4 atoms, 338 k-points): 14 s on 4 vCPUs (Intel Xeon).", "r²SCAN+rVV10 single point (4 atoms, 338 k-points): 17 s on 4 vCPUs (Intel Xeon).", "Together these used 2.1 vCPU-minutes."]}}